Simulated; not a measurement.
{"formula": "IrPt3Ge4", "space_group": "Pm", "property": "orbital make-up of the electronic states", "method": {"name": "r²SCAN, with Löwdin's projections of the states", "program": "our DFT code", "known_error": "In our tests on 61 crystals, our DFT code and VASP agreed within 0.05 eV on a centre and 1 point on a share nine times in ten, but another choice of orbitals often changes a share by 10 to 60% of itself, and typically moves a centre by 0.1 eV, or by 0.3 for an early metal's d and 0.7 for a metal's p."}, "notes": ["Our DFT code projects the states on free atoms' orbitals, made orthogonal by Löwdin's method, and our own script averages over energy, so counts and shares are approximate.", "A shell's centre is the mean energy of the middle 80% of its filled states, over all its element's atoms, and its marks are the means around their 10% and 90% points. Its count includes its share of the bonds, so a formally empty shell has one too.", "Energies are from the Fermi level, and states are counted down to −12 eV, or −17 for Ge 4s and Ge 4p. A shell may have gaps between its marks, so its centre is a mean and needn't be a level. Weight in a distant band can pull a mark far out, and the centre too.", "Densities of states are of both spins, and are converged to about 5%, except beside narrow peaks and in dips. Those at the Fermi level are averaged over about 0.1 eV, so beside a steep edge they take in its tail.", "The rest of the states lies in shells that aren't named, such as most elements' outer s, or in no orbital, as between the atoms. Most metals' empty p shells aren't projected on, so their neighbours' counts and shares take in part of that weight.", "These states are calculated without spin–orbit coupling, which would split Ir 5d and Pt 5d."], "values": {"filled_shells": {"Ir 5d": {"electrons_per_atom": 8.1, "centre_eV": -3.41, "lower_mark_eV": -6.4, "upper_mark_eV": -1.4}, "Pt 5d": {"electrons_per_atom": 8.9, "centre_eV": -4.33, "lower_mark_eV": -6.7, "upper_mark_eV": -2.2}, "Ge 4s": {"electrons_per_atom": 1.5, "centre_eV": -9.57, "lower_mark_eV": -11.9, "upper_mark_eV": -3.2}, "Ge 4p": {"electrons_per_atom": 2.7, "centre_eV": -4.65, "lower_mark_eV": -8.4, "upper_mark_eV": -1.3}}, "states_at_the_fermi_level_per_eV_per_atom": 0.27, "mean_states_per_eV_per_atom_in_ranges_from_the_fermi_level": {"−1.5 to 0 eV": 0.33, "−0.3 to 0 eV": 0.28, "0 to 0.3 eV": 0.25, "0 to 1.5 eV": 0.32}, "shares_at_the_fermi_level_percent": {"Pt 5d": 34, "Ge 4p": 30, "Ir 5d": 18, "Ge 4s": 12, "the rest": 7}, "states_at_the_fermi_level_per_eV_per_atom_of_its_element": {"Ir 5d": 0.39, "Pt 5d": 0.24, "Ge 4s": 0.064, "Ge 4p": 0.16}}, "structure": {"cell": {"a": 5.643, "b": 3.709, "c": 6.16, "beta": 90.23}, "sites": [["Ir", "1a", 0, 0, 0], ["Pt", "1a", 0.4981, 0, 0.109], ["Pt", "1b", 0.4919, 0.5, 0.4981], ["Pt", "1b", 0.9935, 0.5, 0.6119], ["Ge", "1a", 0.308, 0, 0.7198], ["Ge", "1a", 0.8166, 0, 0.3867], ["Ge", "1b", 0.1767, 0.5, 0.2136], ["Ge", "1b", 0.6929, 0.5, 0.8973]], "relaxed_in": "r²SCAN", "starting_structure": "a calculated one from the Open Quantum Materials Database"}, "ground_state": {"method": "r²SCAN", "program": "our DFT code", "energy_above_hull_meV_per_atom": 2, "magnetic_order": "none"}, "notes_on_the_results": {"notes": ["Within 1.5 eV of the Fermi level the density of states, per eV and atom and averaged over about 0.1 eV, is highest (0.64) at −1.35 eV. Within 1.5 eV of the Fermi level it is lowest (0.15) at −0.50 eV."]}, "run_times": {"this_property": ["Our DFT code, r²SCAN single point with density of states (8 atoms, 420 k-points, 2,376-point k-mesh for the density of states): 66 s on 16 vCPUs (AMD EPYC)."]}}